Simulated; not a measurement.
{"formula": "Rb2MnZr3S8", "space_group": "R3m", "property": "band gap", "method": {"name": "HSE06, without phonons or spin–orbit coupling", "program": "dft", "known_error": "In our tests on eight chalcogenides of divalent manganese, HSE06 missed the measured gap by 0.3 eV on average, and was about 1 eV too narrow in the one oxide."}, "notes": ["Whether the gap is direct is judged in the zone of the magnetic cell, which is twice as large as the crystal's primitive cell and folds its bands.", "The remaining notes are on the crystal's structure and ground state.", "r²SCAN+rVV10 can choose the wrong magnetic order, or give one to a crystal that really has none."], "values": {"band_gap_eV": 1.6, "gap_type": "indirect", "least_direct_gap_eV": 1.64}, "structure": {"cell": {"a": 7.426, "c": 24.452}, "sites": [["Rb", "3a", 0, 0, 0], ["Rb", "3a", 0, 0, 0.3473], ["Mn", "3a", 0, 0, 0.504], ["Zr", "9b", 0.1645, 0.8355, 0.8325], ["S", "3a", 0, 0, 0.2224], ["S", "3a", 0, 0, 0.7719], ["S", "9b", 0.165, 0.835, 0.1084], ["S", "9b", 0.1696, 0.8304, 0.5585]], "relaxed_in": "r²SCAN+rVV10", "starting_structure": "a calculated one from the Alexandria database"}, "ground_state": {"method": "r²SCAN+rVV10", "program": "dft", "energy_above_hull_meV_per_atom": 14, "band_gap_eV": 0.79, "magnetic_order": "antiferromagnetic"}, "run_times": {"this_property": ["HSE06 single point with band energies (28 atoms, 15 k-points, bands at 5 k-points, spin-polarised): 3.1 min on 32 vCPUs (Intel Xeon)."]}}